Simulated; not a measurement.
{"film": "amorphous In–Zn oxide (In:Zn = 1:1)", "defect": "one added H", "method": "Plane-wave PAW DFT in VASP 6.6.1, with the potentials In_d, Ga_d_GW, Zn, O and H, at 450 eV, in a periodic amorphous cell of about 72 metal atoms, made self-consistent at the one k-point (¼, ¼, ¼). Each run begins with a rough one in PBEsol, which in a charged cell gives a BRMIX warning, as it starts from neutral atoms. Every run is a single point at a structure that r²SCAN relaxed in our DFT code, in a cell that a learned potential had quenched. A defect's structure is a minimum from a search about one site. It needn't be the lowest there, nor its charge the stable one. The cell has one defect for about 100 O, and a uniform background cancels any charge. Its O are matched to the perfect film's by the least movement, which also names any vacant site, and a distance from the defect is from the nearest of that site and its H. r²SCAN and LAK are meta-GGAs, and HSE06 is a screened hybrid. A quadrupole coupling, as NMR sees it, is C_Q = eQV_zz/h, where V_zz is the largest principal value in size of the electric field gradient at the nucleus, with the atoms at rest and no spin. η is that tensor's asymmetry, from 0 to 1, and near 1 the sign of C_Q means little. Q is 2.85783 for ²H, −25.58 for ¹⁷O, 772 for ¹¹⁵In, 107 for ⁷¹Ga and 122 for ⁶⁷Zn, in mb (Pyykkö, Mol. Phys. 116, 1328, 2018), the last good to 8%. The cores are frozen, so their polarisation is left out. The atoms described are any H, any hydroxyl's O, the nearest metal to any H on metal and, where electrons are trapped, the nearby metal or pair of metals whose spheres gain most s electrons in r²SCAN. Beside an H, those must also match the metals that hold the electrons in our DFT code. If that leaves no O or no metal, the most changed one is added, which is that within 4 Å whose 1s level the defect moves most, up or down. In, Ga and Zn count as bonded to O within 2.65, 2.35 and 2.5 Å, and to H within 2.45, 2.2 and 2.25, and H to O within 1.3.", "film's_making": "The film is modelled by 7 cubic, periodic and stoichiometric cells of 162 atoms, with no surface and no hydrogen of their own. A learned potential cooled each from a melt, at 10 K/ps from 1,900 to 700 K, at no pressure. 5 more of this film's cells were dropped for beginning to crystallise. r²SCAN relaxed the cells to zero pressure, though a cube keeps a shear stress of about 1 GPa, and aged them: it put a vacancy (neutral, and +2) or a proton at each O, or a hydride beside each metal atom, relaxed, undid that and relaxed again, and kept any form that was over 0.04 eV lower with no O–O or metal–metal bond. A wider search can still find lower ones. A sputtered or ALD film isn't made so, and its structure may differ.", "known_errors": "Against PySCF's r²SCAN with all electrons in 11 small molecules, the gradients at In, Ga and Zn were on average 10 to 12% too small with the usual potentials, and 2 to 4% with semicore ones, which free the next s and p shells. With either they were about 4% too small at O, and 3% too large at H. In four cells of amorphous InGaZnO₄, semicore potentials raised In's by 10%, Ga's by 9% and Zn's by 4%. No value here is corrected for that. In five defects' cells with the usual potentials, a cutoff of 600 eV or four k-points moved an element's in r²SCAN by under 1% on average. No larger cell was tried, and no second code has repeated a film.", "lab_check": "Against seven measured couplings of Zn, Ga and O in crystalline oxides and hydroxides, r²SCAN's median miss was 20%, which misses our bar of 15%, LAK's 20% and HSE06's 18%. r²SCAN's were 20 to 26% too small at three Ga, 43% at the one Zn, and up to 17% too large at three O. With semicore potentials, which we tried afterwards, its median miss was 18%. We found none at In or H, or in a film.", "series": "Quadrupole couplings: added H atoms in amorphous In–Zn oxide (In:Zn = 1:1)", "cell": {"name": "cell 7, site 108", "atoms_with_no_defect": "In36 Zn36 O90", "side_Å": 12.81, "film's_density_g/cm³": 6.32}, "charge": "−1", "hydrogen_is": "H on metal", "atoms_within_4_Å_of_the_defect_or_described_below,_by_their_numbers_in_this_cell,_xyz_in_Å": "H 162: 0.00 0.00 0.00; In 9: -0.62 1.53 -0.72; In 8: 0.80 -2.48 -0.60; O 108: -0.51 -1.67 -2.11; O 80: 2.67 0.26 0.67; O 138: 0.80 2.69 0.59; O 95: -2.56 0.63 -1.26; Zn 60: 1.74 1.47 1.85; In 19: 2.52 0.72 -1.33; O 74: 1.02 1.86 -2.07; O 111: 0.19 -2.65 1.41; O 110: 0.72 0.08 3.07; O 77: 2.14 -1.28 -1.98; O 144: -2.57 0.05 2.05; Zn 65: 1.22 -1.74 2.78; O 93: -2.05 2.79 0.44; In 22: -2.59 -1.44 -1.88; Zn 42: -1.20 0.51 3.40; O 135: -2.48 -2.72 -0.20; In 3: -2.78 -1.91 1.61; Zn 55: -0.63 3.28 1.70; In 1: -3.57 1.36 0.71; In 17: 0.55 -1.02 -3.77", "about_this_form": ["This form is a minimum in r²SCAN, but not in HSE06. Relaxing it in HSE06 in our DFT code led to another structure, with a move of 0.6 Å. All values here, HSE06's included, are at r²SCAN's structure.", "This form came from a search for H on metal, which usually isn't the lowest at this charge: in r²SCAN a hydroxyl beside a metal–metal bond is often lower."], "nuclei": [{"nucleus": "²H of atom 162", "is": "an H on metal", "neighbours_(and_how_many_O_each_metal_has)": "In at 1.80 Å (5 O); nearest O at 2.74 and 2.76 Å", "C_Q_MHz": {"r²SCAN": 0.049, "LAK": 0.051, "HSE06": 0.05}, "η": {"r²SCAN": 0.02, "LAK": 0.02, "HSE06": 0.02}}, {"nucleus": "¹⁷O of atom 138", "is": "the most changed O within 4 Å", "neighbours_(and_how_many_O_each_metal_has)": "Zn at 1.90 Å (4 O), Zn at 1.95 Å (4 O), Zn at 1.99 Å (4 O), In at 2.25 Å (5 O)", "from_the_defect_Å": 2.86, "in_the_perfect_film": "Zn at 1.92 Å (4 O), Zn at 2.02 Å (4 O), Zn at 2.02 Å (4 O), In at 2.14 Å (5 O)", "moved_from_there_Å": 0.18, "in_the_perfect_film_in_r²SCAN": {"C_Q_MHz": 2.28, "η": 0.27}, "C_Q_MHz": {"r²SCAN": -2.55, "LAK": -2.47, "HSE06": -2.54}, "η": {"r²SCAN": 0.65, "LAK": 0.67, "HSE06": 0.66}}, {"nucleus": "¹¹⁵In of atom 9", "is": "the nearest metal to an H on metal", "neighbours": "O at 2.16, 2.21, 2.23, 2.25 and 2.32 Å; H at 1.80 Å; nearest metal Zn at 2.98 Å", "from_the_defect_Å": 1.8, "in_the_perfect_film": "O at 2.08, 2.09, 2.14, 2.19 and 2.20 Å; nearest metal Zn at 2.97 Å", "moved_from_there_Å": 0.26, "in_the_perfect_film_in_r²SCAN": {"C_Q_MHz": 289, "η": 0.81}, "C_Q_MHz": {"r²SCAN": 211, "LAK": 209, "HSE06": 221}, "η": {"r²SCAN": 0.95, "LAK": 0.97, "HSE06": 0.94}}], "other_atoms_within_4_Å": {"columns": "the atom (and its neighbours), its distance from the defect in Å, C_Q in MHz in the perfect film in r²SCAN, the same here in r²SCAN, LAK and HSE06, and η here in r²SCAN", "rows": ["In 8 (5 O) 2.67 177 -222 -220 -237 0.82", "O 108 (In3Zn, was In3) 2.74 4.26 4.55 4.28 4.77 0.47", "O 80 (InZn2) 2.76 3.50 3.82 3.55 4.05 0.76", "O 95 (In4) 2.93 -2.12 1.77 1.57 1.95 0.38", "Zn 60 (4 O) 2.94 -22.4 23.9 24.4 24.4 0.63", "In 19 (4 O, was 5 O) 2.94 -156 -192 -191 -205 0.66", "O 74 (In3) 2.97 5.17 4.32 4.07 4.56 0.77", "O 111 (In2Zn) 3.00 -5.16 -5.11 -4.74 -5.50 0.63", "O 110 (Zn4) 3.16 -2.15 2.27 2.15 2.32 0.98", "O 77 (In4) 3.18 2.26 2.13 1.99 2.26 0.18", "O 144 (In2Zn) 3.29 5.23 5.39 4.91 5.69 0.16", "Zn 65 (4 O) 3.49 25.0 25.2 25.5 25.6 0.72", "O 93 (In2Zn2) 3.49 -2.13 -2.52 -2.38 -2.62 0.83", "In 22 (6 O) 3.51 104 91 91 95 0.33", "Zn 42 (4 O) 3.64 -8.8 -7.6 7.7 -7.9 0.99", "O 135 (In3) 3.69 5.79 5.72 5.32 6.00 0.36", "In 3 (4 O) 3.73 289 310 306 330 0.38", "Zn 55 (4 O) 3.75 21.5 24.0 24.3 24.3 0.69", "In 1 (5 O) 3.89 -165 -188 -188 -199 0.70", "In 17 (6 O) 3.94 -397 -402 -401 -427 0.07"]}, "run_times": ["r²SCAN ground state, with core levels and field gradients, in VASP, 2 runs (162 to 163 atoms): 699 to 746 s each on 16 vCPUs (AMD EPYC, Intel Xeon).", "LAK ground state, with core levels and field gradients, in VASP (163 atoms): 756 s on 16 vCPUs (AMD EPYC).", "HSE06 ground state, with core levels and field gradients, in VASP (163 atoms): 4,344 s on 16 vCPUs (Intel Xeon)."]}